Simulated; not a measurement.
{"material": "amorphous SiO₂/largely crystalline HfO₂ with an oxide layer of 75% B and 25% Ag", "family": "dipole layers between amorphous silica and largely crystalline hafnia", "design": {"dopant": "Ag", "codopant": "B", "share": 75}, "added_cations_1e14_per_cm2": {"Ag": 1.81, "B": 5.44}, "method": "Learned potentials made this structure. NEP89 quenched the two films, and PET-MAD relaxed them, and then, with every mass set to 25 u, melted the middle of the stack at 5000 K, held it at 3200 K for 4.5 ps, cooled it to 1400 K in 9 ps and then to 100 K, and relaxed it. r²SCAN at 500 eV (PAW, Γ point, dipole correction) then relaxed it for up to 12 steps, towards 0.12 eV/Å. Atoms tagged 0 stayed where the potentials put them, and those tagged 2 moved as one body. The undoped stacks' and crystalline oxides' values were calculated beforehand in the DFT code, with the same PAW files. A threshold shift is the vacuum step of a blank, which is the same stack with a layer of HfO₂, less this stack's.", "check_against_measurements": "This method missed its check: for six elements, differences between mean shifts were 0.32 V off, where 0.25 was allowed and predicting no change gives 0.44. That supports a large change's direction, and not its size. The other quantities are unchecked. No measured shift was compared for Ag. No measured shift was compared for B.", "limits": "There is no silicon channel, gate metal or fixed charge, and the layer was put at the interface by hand. The potentials have no explicit long-range electrostatics. PET-MAD's energies favour large dipoles more than r²SCAN's do, so it probably exaggerates differences between layers. The slab's free faces can set its gap. The melt's height is fixed by an assumed volume for each oxide, which the added thickness mostly repeats.", "note": "This is one small glass. Its step scatters from glass to glass by 0.6 to 1.2 V, depending on the layer, so only the mean of many is a prediction. A state's shares are as the DFT code divides it among the atoms, and another division would give other shares.", "zero_of_the_shifts": "The blank only adds HfO₂ to HfO₂, which should shift nothing, yet its vacuum step lies 0.26 ± 0.05 V from that of the stack with no layer, for an unknown cause. So the zero of these shifts is unsure by about that much, and those from the blank were mostly more negative than the measured ones.", "threshold_shift_of_all_cells_V": {"mean": -0.613, "standard_error": 0.095, "cells": 127, "mean_from_the_stack_with_no_layer": -0.352}, "r2SCAN": {"vacuum_step_hafnia_less_silica_eV": -1.184, "slab_gap_eV": 3.807, "highest_filled_state_shares": {"O": 0.47, "Si": 0.0, "Hf": 0.02, "B": 0.01, "Ag": 0.5}, "lowest_empty_state_shares": {"O": 0.53, "Si": 0.01, "Hf": 0.36, "B": 0.01, "Ag": 0.1}, "threshold_shift_V": -0.491, "largest_force_left_eV_per_angstrom": 0.085, "dopants": {"Ag": {"effective_coordination_number": 3.54, "oxygen_bond_angstrom": 2.471, "share_of_its_oxygens_on_Si": 0.29, "share_of_its_oxygens_on_Hf": 0.57}, "B": {"effective_coordination_number": 2.98, "oxygen_bond_angstrom": 1.374, "share_of_its_oxygens_on_Si": 0.25, "share_of_its_oxygens_on_Hf": 0.62}}, "Si_O_Si_bridges": 44, "oxygens_on_one_Si": 8, "O_O_bonds": 0}, "structure_from_the_learned_potentials": {"cell_angstrom": [10.5, 10.5, 29.0], "elements": "O O O Si O O O Si Si Si O O O O Si O O O O O O O O O O Si Si O O O Si Si O Si O O Si O O O Si Si Si O Si O O Si O O O O O O O O Si O Si O O Si Si O Si O Si Si O Si O O O Hf O O Hf O O Hf O O O Hf O O Hf Hf Hf O O Hf Hf O O O Hf Hf O O O O O O O Hf O Hf Hf Hf O O O O O O O Hf O O Hf O O Hf O Hf O O O Hf Hf O Hf O O O O O O O O Hf Hf O O B B O O O O O B O O B B Ag O O B Ag", "tags": "100111011010110110000010100110101110001000001010011100100010110000110111221221111112122221112211212222122111121212221111221121111111212112222121111111111111111111", "positions_angstrom": [[8.456, 0.159, 12.489], [8.244, 7.063, 5.31], [1.873, 1.411, 7.129], [3.372, 4.505, 13.255], [3.199, 6.047, 12.714], [2.367, 6.43, 10.349], [1.326, 9.439, 7.398], [6.917, 6.465, 10.873], [9.911, 2.707, 9.754], [7.905, 9.722, 8.605], [7.061, 2.544, 12.368], [9.821, 8.393, 6.588], [7.787, 7.706, 11.543], [2.168, 3.472, 12.787], [4.308, 3.884, 6.518], [2.613, 1.068, 11.622], [5.668, 3.416, 10.312], [9.495, 9.501, 8.935], [7.973, 9.884, 5.394], [5.726, 4.216, 5.795], [7.394, 2.097, 5.662], [3.8, 10.243, 7.623], [9.651, 2.42, 13.045], [7.485, 3.846, 7.711], [7.413, 5.936, 9.434], [7.238, 3.66, 6.099], [0.405, 1.994, 6.878], [0.766, 2.656, 10.612], [6.819, 5.193, 11.869], [1.698, 5.361, 7.865], [5.37, 9.912, 13.992], [2.68, 9.256, 8.246], [3.125, 3.659, 10.532], [2.257, 10.007, 11.3], [8.803, 1.851, 10.551], [7.784, 0.582, 7.724], [1.443, 4.853, 6.334], [3.001, 4.612, 5.824], [4.802, 3.879, 12.818], [8.394, 4.509, 5.32], [8.338, 4.94, 8.569], [3.43, 1.327, 7.519], [1.965, 6.646, 8.804], [0.536, 7.417, 8.861], [6.54, 8.783, 11.221], [4.382, 4.26, 8.122], [9.368, 4.229, 9.598], [0.031, 8.687, 7.991], [7.431, 8.528, 7.567], [2.335, 9.811, 9.716], [4.189, 0.501, 14.21], [5.83, 9.582, 12.434], [0.649, 3.451, 6.242], [0.347, 5.81, 5.531], [6.99, 9.725, 9.953], [4.195, 2.248, 6.431], [9.213, 5.822, 5.846], [9.158, 5.789, 7.473], [6.092, 3.729, 11.861], [9.852, 1.128, 5.998], [3.062, 8.668, 11.864], [2.164, 2.645, 11.385], [8.248, 0.815, 6.171], [3.086, 7.684, 8.185], [8.273, 8.459, 6.151], [10.147, 2.132, 8.274], [2.457, 7.137, 11.805], [4.293, 3.351, 9.467], [3.798, 1.894, 8.991], [8.483, 1.768, 12.144], [0.748, 9.737, 11.857], [5.611, 7.476, 10.707], [9.169, 0.976, 21.414], [5.246, 9.813, 22.115], [1.51, 5.932, 16.714], [3.972, 2.67, 23.313], [5.445, 6.134, 21.802], [0.94, 2.412, 19.99], [9.62, 7.837, 20.829], [1.943, 4.221, 19.577], [1.997, 0.377, 17.888], [1.197, 6.092, 19.744], [9.954, 10.026, 19.293], [2.865, 7.696, 23.059], [9.463, 0.152, 14.661], [1.077, 4.346, 21.62], [5.339, 2.6, 21.772], [7.799, 0.934, 22.951], [0.408, 6.343, 21.602], [6.609, 10.481, 14.826], [0.846, 3.691, 17.924], [10.033, 2.199, 14.984], [2.625, 4.349, 22.922], [3.426, 9.651, 23.508], [8.95, 3.972, 21.046], [7.246, 6.721, 20.798], [0.007, 2.544, 21.879], [0.306, 1.141, 18.49], [6.044, 8.082, 22.604], [6.894, 5.921, 23.3], [3.831, 4.254, 21.277], [6.36, 4.319, 21.395], [2.745, 9.243, 15.587], [8.759, 9.455, 22.913], [1.171, 8.291, 22.15], [7.938, 0.126, 16.255], [3.335, 4.447, 18.182], [3.183, 0.71, 15.934], [7.861, 5.105, 19.562], [8.02, 7.555, 22.474], [4.935, 9.613, 19.883], [9.168, 2.603, 23.432], [7.45, 10.21, 18.134], [1.494, 2.679, 23.485], [1.596, 6.105, 23.363], [1.149, 0.688, 21.944], [8.526, 3.992, 18.017], [5.208, 3.635, 17.859], [4.442, 10.464, 17.502], [9.669, 1.284, 16.916], [10.256, 9.784, 21.351], [3.899, 7.724, 21.401], [10.108, 8.291, 16.999], [2.227, 3.813, 16.299], [6.183, 10.49, 23.69], [9.884, 5.055, 17.141], [9.335, 6.325, 18.715], [2.238, 7.812, 17.952], [3.546, 7.092, 16.099], [3.143, 9.414, 18.872], [5.873, 0.548, 18.802], [3.8, 2.551, 16.645], [7.931, 4.247, 22.798], [8.027, 2.489, 15.358], [6.462, 0.872, 21.386], [1.563, 9.168, 19.961], [6.074, 5.179, 18.772], [6.693, 2.686, 23.28], [9.324, 5.98, 22.81], [3.849, 0.874, 21.436], [4.05, 5.962, 23.321], [0.187, 7.975, 18.841], [2.724, 1.07, 23.083], [3.231, 4.611, 14.83], [5.376, 2.432, 19.5], [9.031, 7.799, 16.277], [2.413, 6.929, 16.891], [1.562, 1.93, 15.508], [0.903, 7.377, 12.415], [9.683, 8.754, 13.287], [6.33, 4.082, 16.154], [7.986, 8.578, 15.973], [7.002, 2.889, 16.148], [0.104, 4.103, 15.42], [4.852, 8.462, 14.672], [0.265, 8.623, 12.492], [3.696, 8.303, 15.426], [6.474, 6.407, 15.637], [6.515, 1.944, 17.088], [9.016, 6.45, 15.901], [9.17, 10.041, 13.48], [0.001, 5.981, 14.022]]}, "structure_after_r2SCAN": {"cell_angstrom": [10.5, 10.5, 29.0], "elements": "O O O Si O O O Si Si Si O O O O Si O O O O O O O O O O Si Si O O O Si Si O Si O O Si O O O Si Si Si O Si O O Si O O O O O O O O Si O Si O O Si Si O Si O Si Si O Si O O O Hf O O Hf O O Hf O O O Hf O O Hf Hf Hf O O Hf Hf O O O Hf Hf O O O O O O O Hf O Hf Hf Hf O O O O O O O Hf O O Hf O O Hf O Hf O O O Hf Hf O Hf O O O O O O O O Hf Hf O O B B O O O O O B O O B B Ag O O B Ag", "tags": "100111011010110110000010100110101110001000001010011100100010110000110111221221111112122221112211212222122111121212221111221121111111212112222121111111111111111111", "positions_angstrom": [[8.473, 0.125, 12.472], [8.244, 7.063, 5.31], [1.873, 1.411, 7.129], [3.417, 4.489, 13.235], [3.269, 6.034, 12.692], [2.377, 6.43, 10.345], [1.326, 9.439, 7.398], [6.921, 6.448, 10.859], [9.924, 2.706, 9.753], [7.905, 9.722, 8.605], [7.115, 2.534, 12.353], [9.821, 8.393, 6.588], [7.806, 7.691, 11.497], [2.191, 3.482, 12.768], [4.308, 3.884, 6.518], [2.647, 1.081, 11.6], [5.699, 3.383, 10.291], [9.495, 9.501, 8.935], [7.973, 9.884, 5.394], [5.726, 4.216, 5.795], [7.394, 2.097, 5.662], [3.8, 10.243, 7.623], [9.716, 2.358, 13.03], [7.485, 3.846, 7.711], [7.401, 5.935, 9.411], [7.238, 3.66, 6.099], [0.405, 1.994, 6.878], [0.795, 2.678, 10.584], [6.832, 5.172, 11.845], [1.698, 5.361, 7.865], [5.44, 9.855, 13.995], [2.68, 9.256, 8.246], [3.152, 3.674, 10.521], [2.302, 10.01, 11.304], [8.846, 1.818, 10.548], [7.784, 0.582, 7.724], [1.443, 4.853, 6.334], [3.001, 4.612, 5.824], [4.831, 3.833, 12.79], [8.394, 4.509, 5.32], [8.338, 4.94, 8.569], [3.43, 1.327, 7.519], [1.965, 6.646, 8.804], [0.536, 7.417, 8.861], [6.553, 8.761, 11.204], [4.382, 4.26, 8.122], [9.356, 4.221, 9.604], [0.031, 8.687, 7.991], [7.431, 8.528, 7.567], [2.33, 9.808, 9.717], [4.259, 0.438, 14.215], [5.869, 9.552, 12.426], [0.649, 3.451, 6.242], [0.347, 5.81, 5.531], [6.98, 9.716, 9.942], [4.195, 2.248, 6.431], [9.213, 5.822, 5.846], [9.158, 5.789, 7.473], [6.125, 3.699, 11.841], [9.852, 1.128, 5.998], [3.126, 8.668, 11.84], [2.188, 2.656, 11.367], [8.248, 0.815, 6.171], [3.086, 7.684, 8.185], [8.273, 8.459, 6.151], [10.147, 2.132, 8.274], [2.522, 7.135, 11.797], [4.315, 3.344, 9.463], [3.798, 1.894, 8.991], [8.525, 1.735, 12.14], [0.815, 9.737, 11.908], [5.612, 7.456, 10.706], [9.25, 0.885, 21.395], [5.327, 9.722, 22.095], [1.605, 5.856, 16.714], [4.053, 2.579, 23.293], [5.526, 6.042, 21.783], [1.02, 2.326, 19.972], [9.713, 7.748, 20.811], [2.034, 4.138, 19.566], [2.079, 0.304, 17.885], [1.284, 6.004, 19.727], [10.044, 9.952, 19.273], [2.946, 7.605, 23.039], [9.521, 0.095, 14.624], [1.158, 4.255, 21.6], [5.42, 2.509, 21.753], [7.88, 0.842, 22.931], [0.489, 6.251, 21.583], [6.695, 10.411, 14.808], [0.935, 3.619, 17.911], [10.119, 2.126, 14.969], [2.706, 4.258, 22.902], [3.507, 9.56, 23.488], [9.035, 3.892, 21.03], [7.334, 6.634, 20.779], [0.088, 2.453, 21.86], [0.39, 1.062, 18.47], [6.125, 7.99, 22.584], [6.975, 5.83, 23.28], [3.912, 4.162, 21.257], [6.44, 4.228, 21.376], [2.846, 9.171, 15.606], [8.84, 9.363, 22.893], [1.252, 8.2, 22.13], [8.025, 0.057, 16.247], [3.424, 4.359, 18.169], [3.26, 0.642, 15.943], [7.946, 5.03, 19.54], [8.101, 7.464, 22.454], [5.038, 9.516, 19.872], [9.249, 2.512, 23.412], [7.546, 10.11, 18.119], [1.575, 2.588, 23.465], [1.676, 6.013, 23.344], [1.23, 0.596, 21.924], [8.626, 3.904, 18.018], [5.296, 3.548, 17.847], [4.526, 10.398, 17.513], [9.762, 1.192, 16.888], [10.337, 9.692, 21.331], [3.98, 7.632, 21.381], [10.221, 8.21, 16.975], [2.317, 3.741, 16.284], [6.264, 10.399, 23.67], [9.976, 4.97, 17.131], [9.419, 6.252, 18.684], [2.333, 7.737, 17.943], [3.642, 7.014, 16.093], [3.236, 9.335, 18.871], [5.977, 0.452, 18.798], [3.894, 2.481, 16.618], [8.012, 4.156, 22.778], [8.122, 2.426, 15.343], [6.543, 0.781, 21.366], [1.65, 9.091, 19.946], [6.162, 5.096, 18.75], [6.774, 2.594, 23.261], [9.405, 5.888, 22.79], [3.93, 0.783, 21.417], [4.131, 5.87, 23.302], [0.282, 7.901, 18.817], [2.805, 0.978, 23.063], [3.291, 4.57, 14.812], [5.481, 2.345, 19.479], [9.144, 7.726, 16.252], [2.511, 6.852, 16.886], [1.646, 1.853, 15.496], [0.985, 7.374, 12.434], [9.702, 8.708, 13.24], [6.41, 3.993, 16.139], [8.099, 8.506, 15.946], [7.09, 2.806, 16.132], [0.197, 4.028, 15.412], [4.94, 8.397, 14.663], [0.325, 8.604, 12.505], [3.794, 8.229, 15.43], [6.614, 6.349, 15.648], [6.618, 1.853, 17.072], [9.133, 6.377, 15.879], [9.198, 9.995, 13.448], [0.146, 5.93, 14.034]]}, "run_times": ["melt and quench of 2 cells with the learned potential PET-MAD, 64 runs (162 atoms): 2,825 to 5,617 s each on 4 vCPUs (AMD EPYC, Intel Xeon).", "r²SCAN relaxation, 127 runs (162 atoms): 125 to 1,172 s each on 16 vCPUs (AMD EPYC, Intel Xeon).", "HSE06 single point, 4 runs (162 atoms): 470 to 717 s each on 16 vCPUs (AMD EPYC, Intel Xeon)."]}